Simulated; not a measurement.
{"what": "Modifying a surface, as before an etch: H replaced by Br, on Si(100)-(2×1), with one H on each dimer atom", "coverage": "1 exchange in the cell, which is 0.8 per nm², or 1/8 for each (1×1) cell of the unreconstructed face", "series": "The coverage changes, through 1, 2, 4, 6 and 8 in the cell.", "method": "Plane-wave PAW DFT in our DFT code, with a smooth cutoff centred on 570 eV, a Γ-centred 3×3 mesh, a dipole correction, and Gaussian smearing of 0.02 eV, extrapolated to zero. Slabs and gases were relaxed in r²SCAN+rVV10. RPBE, rev-vdW-DF2 and HSE06 are single points on the r²SCAN+rVV10 structures and lattice, and of those only rev-vdW-DF2 has dispersion. The cell keeps the untreated lattice, so a modified layer can be strained. Energies have no zero-point, thermal or spin–orbit terms, and none is a barrier. Each slab's energy had a search for lower electronic states, spin-polarised ones included (a lighter one in HSE06). Each gas is the lowest of a few shapes, in each functional's own lowest spin, which needn't be the measured ground state.", "starting_surface": "H₂₄Si₅₆, over 118.2 Å². The slab was cut from the bulk crystal, with 7 atomic layers and an H-capped back. The lowest 2 layers and their H are held. This is the flat monohydride, whereas a wafer that was last cleaned in HF is rougher and richer in H.", "search": "Basin hopping with short anneals, on the learned potentials PET-MAD-XS and PET-MAD-S (1.6), which have no spin, tried 4,527 structures, with the added atoms on the surface, in its bonds and beneath it. The lowest structures on like materials and with other added elements were also tried here, first on a learned potential. The surface's own atoms could move, but none was added or lost beyond the exchange, which fixes only the net composition. A structure didn't count if a molecule had come off (but for a hydride that hydrogen bonds hold), if two like added atoms had bonded, if one lay among the held atoms, or if it stood over 6 Å above the starting top. DFT calculated 1 of them and relaxed 1, with PET-MAD-S choosing the optimiser's steps. The lowest in this cell needn't be the real surface's form, nor one that it can reach.", "known_errors": "This kind's check against measurements passed for structures, and missed for energies and levels. In r²SCAN+rVV10, 25 bond lengths of adatoms on metals, Si and Ge were off by a mean 1.3% (0.03 Å), and the commonest site was right in all 30 layers, though for I on Ni(100) the lowest structure was a rebuilt one, and not the measured overlayer. It overbound H, O, Cl and I on metals by a mean 12% of the bond to the free atom (0.41 eV in 14 cases, against a mark of 8%), and by 28% in the four with a halogen. On those 14, rev-vdW-DF2 erred by 12% and RPBE by 5%. They take the lowest calculated coverage, which can be below the measured one. In r²SCAN+rVV10, eight changes of a work function, ionisation energy or electron affinity were off by a mean 38% (0.51 eV, against a mark of 25%), and 11 of 12 measured signs were right. The largest error was 87% (2.6 eV), for O on diamond, where the search found a rebuilt layer that the real surface needn't have. No binding energy was checked on a semiconductor. Against nine measured enthalpies of reactions among main-group gases, the bare electronic energies were off by a mean 2% (0.16 eV) in r²SCAN+rVV10, 8% in RPBE, 5% in rev-vdW-DF2 and 2% in HSE06. Against four of tungsten's fluorides, which also lack spin–orbit coupling, r²SCAN+rVV10 overbound by a mean 7% (0.9 eV). Removal energies haven't been checked against measurements, and aren't etch rates. They can jump by several eV between coverages, with how well the hole heals. Of about 1,600 whose remaining atoms another calculation also reached, a fifth were over 10% lower with the rest in its lowest known form. RPBE's removal energies can be far below the others'. In one test each on Si, TiN and HfO₂, relaxing the slabs in RPBE at its own volume raised them by 1, 5 and 19% (up to 0.65 eV), which closed under a fifth of that difference. A second search, twice as hard and from another seed, ended over 0.05 eV a cell above or below the first in 3 of 78 plain overlayers, and in 33 of 76 rebuilt layers. Those 33 differed by a median 3% of the mean reaction energy (0.04 eV), and four by over 10%. On the same structures and one k-point, VASP differed from our DFT code by a mean 0.7% in both 173 reaction energies (0.01 eV) and 100 removal energies (0.03 eV).", "lowest_structure_in_r²SCAN+rVV10": "The added atoms lie on the surface, and break none of its back bonds.", "reaction_energies_eV (negative is downhill)": [{"reaction": "H(surface) + HBr(g) → Br(surface) + H₂(g)", "mean_from_the_starting_surface": {"r²SCAN+rVV10": -0.92, "RPBE": -0.69, "rev-vdW-DF2": -0.92, "HSE06": -0.72}, "methods_on_its_sign": "they agree"}, {"reaction": "H(surface) + 1/2 Br₂(g) → Br(surface) + 1/2 H₂(g)", "mean_from_the_starting_surface": {"r²SCAN+rVV10": -1.44, "RPBE": -1.17, "rev-vdW-DF2": -1.36, "HSE06": -1.26}, "methods_on_its_sign": "they agree"}], "taking_off_an_atom": {"about": "The energy to take one atom of the surface into the gas, alone or with ligands from within 5 Å. PET-MAD-S ranked up to 12 unlike atoms that have enough within that reach, mostly with only their own and the nearest others, and DFT relaxed what the easiest of those left behind. That had no further search, so each value is an upper bound on its reaction's energy in this cell. A lone atom was taken from a modified site. Bonds and moves are net changes, since a like atom can drop into the hole. Only these products were tried.", "from_this_surface": [{"leaves_as": "SiBr(g)", "its_unpaired_electrons_in_r²SCAN+rVV10": 1, "energy_eV": {"r²SCAN+rVV10": 6.33, "RPBE": 5.29, "rev-vdW-DF2": 5.89, "HSE06": 6.18}, "methods_on_the_sign": "they agree", "bonds_cut": {"Si–Si": 3}, "its_ligands": "It had 1 of its 1 ligand already.", "atoms_tried": 4, "largest_move_of_the_rest_Å": 1.04, "with_the_rest_in_its_lowest_known_form": {"about": "Another calculation reached a lower structure of the remaining atoms, by taking SiI off the surface with H replaced by I (1 in the cell). Getting there from this one may take several hops, which weren't calculated.", "energy_eV": {"r²SCAN+rVV10": 6.17, "RPBE": 5.15, "rev-vdW-DF2": 5.72, "HSE06": 6.04}}}], "from_the_starting_surface": [{"leaves_as": "SiH(g)", "its_unpaired_electrons_in_r²SCAN+rVV10": 1, "energy_eV": {"r²SCAN+rVV10": 6.92, "RPBE": 6.04, "rev-vdW-DF2": 6.48, "HSE06": 6.86}, "methods_on_the_sign": "they agree", "bonds_cut": {"Si–Si": 3}, "its_ligands": "It had 1 of its 1 ligand already.", "atoms_tried": 3, "largest_move_of_the_rest_Å": 1.04, "with_the_rest_in_its_lowest_known_form": {"about": "Another calculation reached a lower structure of the remaining atoms, by taking SiI off the surface with H replaced by I (1 in the cell). Getting there from this one may take several hops, which weren't calculated.", "energy_eV": {"r²SCAN+rVV10": 6.76, "RPBE": 5.9, "rev-vdW-DF2": 6.31, "HSE06": 6.73}}}]}, "the_modified_layer": {"about": "All in r²SCAN+rVV10, as means over each group. For the surface's own atoms, two numbers are the values before and after the modification. Bonds are judged by distance. A back bond joins two of the starting surface's atoms, other than H and terminal groups, and counts as broken once it's 25% longer or another atom has gone into it. ICOHP (more negative for a stronger covalent bond, and not a bond energy) and the bond order ICOBI come from our DFT code's own, still provisional projection, and compare only between bonds of the same elements. Bader's charges are left out where their basins are in doubt. Löwdin's depend on the projection, and show only trends.", "added_atoms": [{"atoms": "1 Br, bonded to 1 Si", "height_over_those_Å": 2.08, "Bader_charge_e": -0.7, "Löwdin_charge_e": -0.2, "Br–Si": {"length_Å": 2.253, "ICOHP_eV": -6.1, "ICOBI": 0.89}}], "lowest_and_highest_added_atom_over_the_starting_top_Å": [0.64, 0.64], "mean_distance_to_the_nearest_like_added_atom_Å": {"Br": 10.87}, "the_surface's_atoms": [{"atoms": "1 Si, bonded to 1 Br of the added atoms", "rise_Å": -0.05, "Bader_charge_e": [0.68, 0.5], "change_of_Löwdin_charge_e": 0.14, "back_bonds_an_atom": {"before": 3.0, "kept": 3.0}, "kept_back_bonds": {"to": "Si", "length_Å": [2.373, 2.371], "ICOHP_eV": [-5.35, -5.34], "ICOBI": [0.934, 0.903]}}], "broken_back_bonds_in_the_cell": 0}, "levels_eV": {"about": "The edges are the highest filled and lowest empty levels on the mesh, from the vacuum over the top face. The whole slab's are often states of its untreated back. They are a thin slab's, which may be surface states, and aren't the bulk's ionisation energy or electron affinity.", "edges": {"r²SCAN+rVV10": {"before": {"whole_slab": [-5.22, -3.77]}, "after": {"whole_slab": [-5.42, -3.99]}}, "HSE06": {"before": {"whole_slab": [-5.46, -3.59]}, "after": {"whole_slab": [-5.68, -3.82]}}}, "rise_of_the_vacuum_level_over_the_held_atoms'_potential": {"r²SCAN+rVV10": 0.21, "RPBE": 0.19, "rev-vdW-DF2": 0.19, "HSE06": 0.22}}, "other_structures": {"others_that_r²SCAN+rVV10_relaxed_to_within_0.01_to_0.2_eV_a_cell": 0}, "structure": {"about": "Relaxed in r²SCAN+rVV10, in Cartesian Å, and without its 52 deepest atoms.", "cell": [[10.872, 0.0, 0.0], [0.0, 10.872, 0.0], [0.0, 0.0, 30.0]], "added": ["Br 8.05 0.10 12.98"], "others": ["H 10.72 8.31 12.35", "H 5.31 2.85 12.34", "H 8.03 5.56 12.34", "H 2.59 0.13 12.34", "H 0.12 2.59 12.34", "H 5.57 8.04 12.34", "H 2.85 5.31 12.34", "Si 4.93 3.22 10.95", "Si 0.51 2.21 10.95", "Si 5.95 7.65 10.95", "Si 2.21 0.51 10.95", "Si 7.65 5.94 10.95", "Si 3.23 4.93 10.95", "Si 10.37 8.66 10.94", "Si 8.66 10.36 10.89", "Si 6.72 4.16 9.73", "Si 4.00 1.44 9.73", "Si 1.44 4.00 9.73", "Si 4.16 6.72 9.73", "Si 1.29 9.59 9.73", "Si 9.44 6.87 9.73", "Si 9.60 1.29 9.71", "Si 6.86 9.43 9.71", "Si 2.72 8.15 8.49", "Si 0.00 5.43 8.49", "Si 8.15 2.72 8.48", "Si 5.43 0.00 8.48"]}, "run_times": ["r²SCAN+rVV10 relaxation of the starting surface in our DFT code, with other functionals' single points (80 atoms): 309 s on 16 vCPUs (AMD EPYC).", "r²SCAN+rVV10 relaxations of a gas in our DFT code, with other functionals' single points, 5 runs (2 atoms): 29 to 682 s each on 8 vCPUs (AMD EPYC).", "relaxations with the treatment undone, on the learned potential PET-MAD-S (1.6): 106 s on 16 vCPUs (AMD EPYC).", "r²SCAN+rVV10 relaxations of the surfaces that products leave behind, in our DFT code, with other functionals' single points, 2 runs (78 atoms): 731 to 2,168 s each on 16 vCPUs (AMD EPYC, Intel Xeon).", "HSE06 single points in our DFT code, from r²SCAN+rVV10's states, 2 runs (80 atoms): 41 to 49 s each on one H200.", "a look for atoms to remove, on the learned potential PET-MAD-S (1.6), 2 runs: 27 to 40 s each on 16 vCPUs (AMD EPYC, AMD EPYC 9755).", "basin hopping on the learned potentials PET-MAD-XS and PET-MAD-S (1.6), 2 runs (80 atoms): 833 to 900 s each on 16 vCPUs (AMD EPYC, Intel Xeon).", "r²SCAN+rVV10 relaxations of a coverage's candidates in our DFT code, with other functionals' single points (80 atoms): 342 s on 16 vCPUs (AMD EPYC).", "relaxations with a learned potential, and not DFT, 2 runs (80 atoms): 1 s each on one shared H100."]}